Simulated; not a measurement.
{"formula": "CsCuZrS3", "space_group": "Cmcm", "property": "relaxed structure and ground state", "method": {"name": "PBE", "program": "VASP 6.6.1", "in_general": "The crystal is relaxed with density functional theory in VASP, a plane-wave PAW code, using PBE, a GGA functional, with spin. DFT starts from a learned potential's guess (PET-MAD or PET-OMat) where that lies near the starting structure, and from the starting structure too where the guess goes far. A few collinear magnetic orders are tried wherever a moment survives, and the relaxation keeps the starting symmetry unless such an order lowers it. All this is at 0 K, for perfectly ordered crystals, without zero-point energy, spin–orbit coupling, a Hubbard U or long-range dispersion forces. VASP gives the energies, forces and stresses, and our own optimiser moves the atoms and the cell, with the stress corrected for the finite cutoff."}, "values": {"volume_Å3_per_atom": 24.48, "density_g_per_cm3": 4.34, "formation_energy_eV_per_atom": -1.294, "band_gap_eV": 0.67, "least_direct_gap_eV": 0.67, "magnetic_order": "none"}, "structure": {"cell": {"a": 3.804, "b": 15.655, "c": 9.866}, "sites": [["Cs", "4c", 0, 0.257, 0.25], ["Cu", "4c", 0, 0.5323, 0.25], ["Zr", "4a", 0, 0, 0], ["S", "4c", 0, 0.9444, 0.25], ["S", "8f", 0, 0.3908, 0.5519]], "relaxed_in": "PBE", "starting_structure": "a calculated one from the Alexandria database", "before_relaxation": {"space_group": "Cmcm", "cell": {"a": 3.808, "b": 15.649, "c": 9.885}, "sites": [["Cs", "4c", 0, 0.2571, 0.25], ["Cu", "4c", 0, 0.532, 0.25], ["Zr", "4a", 0, 0, 0], ["S", "4c", 0, 0.9441, 0.25], ["S", "8f", 0, 0.3905, 0.5526]]}}, "notes_on_the_results": {"notes": ["Relaxed CsCuZrS₃: space group Cmcm, 12 atoms in the primitive cell, 24.48 Å³ per atom, 4.34 g/cm³", "Neighbours: Cs has 8 S (2 at 3.50, 4 at 3.58 and 2 at 3.64 Å). Cu has 4 S (2 at 2.30 and 2 at 2.35 Å) and 4 Zr at 3.16 Å [CuS₄ tetrahedron, angles 108 to 117°]. Zr has 6 S (4 at 2.61 and 2 at 2.62 Å) and 4 Cu at 3.16 Å [ZrS₆ octahedron, angles 86 to 94°]. S1 has 2 Cu at 2.35 Å (108° apart), 2 Zr at 2.62 Å and 2 Cs at 3.50 Å. S2 has 1 Cu at 2.30 Å, 2 Zr at 2.61 Å and 3 Cs (2 at 3.58 and 1 at 3.64 Å). The shortest Cs–Cs distance is 3.80 Å, Cu–Cu 3.80 Å, Zr–Zr 3.80 Å and Cs–Cu 4.00 Å.", "Formation energy: −1.294 eV per atom, from bcc Cs (space group Im-3m), fcc Cu (space group Fm-3m), hcp Zr (space group P6_3/mmc) and orthorhombic S₈ (space group Fddd).", "Magnetism: no moments survive from a start with parallel spins.", "Band gap (PBE): 0.67 eV, direct, at Γ."]}, "run_times": {"this_calculation": ["The learned potential PET-MAD, first guess at the structure, which DFT may not use (12 atoms): 10 s on 4 vCPUs (Intel Xeon).", "VASP, PBE single point, 3 runs (12 atoms): from 67 s (20 k-points, spin-polarised, light settings) to 93 s (81 k-points) on 16 vCPUs, summing to 4.1 min.", "The learned potential PET-OMat, finite-difference Hessian to precondition DFT's relaxation (12 atoms): 10 s on 4 vCPUs (AMD EPYC).", "VASP, PBE relaxation (12 atoms, 48 k-points, 3 steps): 1.9 min on 16 vCPUs (AMD EPYC).", "VASP, PBE single point with band energies (12 atoms, 80 k-points, bands at 107 k-points): 4.4 min on 16 vCPUs (Intel Xeon).", "Together these used 2.8 vCPU-hours."]}}